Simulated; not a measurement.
{"formula": "PbSnBr4", "space_group": "C2/m", "property": "spin–orbit splittings at the band edges", "method": {"name": "r²SCAN with spin–orbit coupling", "program": "dft", "known_error": "In our tests on 11 semiconductors with no atom heavier than tellurium, r²SCAN's split-off energies were typically 5% under the measured ones (in Carrier and Wei, arXiv:cond-mat/0403409), while its gaps are usually too narrow, and its spin splittings have had only one test against measurement (Sakano et al., arXiv:1205.3005)."}, "notes": ["The bands, and so the gap, were made self-consistent with spin–orbit coupling, with no atom moved.", "The crystal has an inversion, which with time reversal keeps every level twofold, so no band's spins are split.", "Coordinates of k are in the reciprocal axes of the conventional cell.", "The remaining notes are on the crystal's structure and ground state.", "Without spin–orbit coupling, the gap in r²SCAN+rVV10 of a halide of Tl or Pb is typically about 10% too narrow.", "With spin–orbit coupling a gap in r²SCAN+rVV10 is usually too narrow, so it needn't be nearer the real one than the gap without."], "structure": {"cell": {"a": 14.687, "b": 4.35, "c": 7.53, "beta": 120.81}, "sites": [["Pb", "2a", 0, 0, 0], ["Sn", "2d", 0, 0.5, 0.5], ["Br", "4i", 0.1324, 0, 0.4701], ["Br", "4i", 0.3669, 0, 0.0381]], "relaxed_in": "r²SCAN+rVV10", "starting_structure": "a calculated one from the Alexandria database"}, "values": {"r²SCAN_gap_without_the_coupling_eV": 2.27, "r²SCAN_gap_with_the_coupling_eV": 1.97, "valence_top_at": "near k = (0, 0.33, 0)", "conduction_bottom_at": "zone-boundary point k = (1, 0, 0)", "valence_spin_splitting_meV": 0, "valence_spin_splitting_coefficient_α_eV_Å": 0, "conduction_spin_splitting_meV": 0, "conduction_spin_splitting_coefficient_α_eV_Å": 0}, "ground_state": {"method": "r²SCAN+rVV10", "program": "dft", "energy_above_hull_meV_per_atom": 48, "magnetic_order": "none"}, "notes_on_the_results": {"notes": ["Without the coupling, neither edge is a threefold level that lies clear of the other bands, so no split-off energy is given."]}, "run_times": {"this_property": ["r²SCAN single point, 2 runs (6 atoms): 8 s (48 k-points) and 19 s (200 k-points) on 4 vCPUs (Intel Xeon).", "r²SCAN single point with band energies, 3 runs (6 atoms, 48 k-points): from 9 s (bands at 15 k-points) to 24 s (bands at 91 k-points) on 4 vCPUs (Intel Xeon), summing to 44 s.", "r²SCAN+SOC single point with band energies (6 atoms, 48 k-points, with a search for the band edges over many further k-points): 15 s on 16 vCPUs (Intel Xeon).", "Together these used 8.7 vCPU-minutes."]}}